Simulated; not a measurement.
{"formula": "YMg4Co", "space_group": "Pmma", "property": "orbital make-up of the electronic states", "method": {"name": "r²SCAN, with Löwdin's projections of the states", "program": "our DFT code", "known_error": "In our tests on 61 crystals, our DFT code and VASP agreed within 0.05 eV on a centre and 1 point on a share nine times in ten, but another choice of orbitals often changes a share by 10 to 60% of itself, and typically moves a centre by 0.1 eV, or by 0.3 for an early metal's d and 0.7 for a metal's p."}, "notes": ["Our DFT code projects the states on free atoms' orbitals, made orthogonal by Löwdin's method, and our own script averages over energy, so counts and shares are approximate.", "A shell's centre is the mean energy of the middle 80% of its filled states, over all its element's atoms, and its marks are the means around their 10% and 90% points. Its count includes its share of the bonds, so a formally empty shell has one too.", "Energies are from the Fermi level, and states are counted down to −12 eV, or −17 for Y 4d. A shell may have gaps between its marks, so its centre is a mean and needn't be a level. Weight in a distant band can pull a mark far out, and the centre too.", "Densities of states are of both spins, and are converged to about 5%, except beside narrow peaks and in dips. Those at the Fermi level are averaged over about 0.1 eV, so beside a steep edge they take in its tail.", "The d shell of Y is wide enough to take in part of the neighbours' states, so its weight in the filled states and at the Fermi level can be too high.", "The remaining notes are on the crystal's structure and ground state.", "r²SCAN puts the magnetic metals Cr, Fe and Co too low in energy beside many of their compounds, so one that has been made can seem unstable, most of all where that element is among its competing phases.", "r²SCAN can give a metal moments that are too large, or that the real one lacks, and can choose the wrong order."], "caution": "Some of these results are doubtful; see the notes after them.", "values": {"filled_shells": {"Y 4d": {"electrons_per_atom": 2.6, "centre_eV": -1.26, "lower_mark_eV": -3.1, "upper_mark_eV": -0.2}, "Co 3d": {"electrons_per_atom": 8.1, "centre_eV": -1.74, "lower_mark_eV": -2.8, "upper_mark_eV": -0.6}}, "states_at_the_fermi_level_per_eV_per_atom": 0.41, "mean_states_per_eV_per_atom_in_ranges_from_the_fermi_level": {"−1.5 to 0 eV": 0.83, "−0.3 to 0 eV": 0.54, "0 to 0.3 eV": 0.41, "0 to 1.5 eV": 0.57}, "shares_at_the_fermi_level_percent": {"Y 4d": 36, "Co 3d": 15, "the rest": 48}, "states_at_the_fermi_level_per_eV_per_atom_of_its_element": {"Y 4d": 0.9, "Co 3d": 0.37}}, "structure": {"cell": {"a": 8.693, "b": 4.063, "c": 7.363}, "sites": [["Y", "2e", 0.25, 0, 0.4101], ["Mg", "2a", 0, 0, 0], ["Mg", "2f", 0.25, 0.5, 0.0458], ["Mg", "4j", 0.0624, 0.5, 0.6947], ["Co", "2e", 0.25, 0, 0.7874]], "relaxed_in": "r²SCAN", "starting_structure": "a guess, made by putting other elements into a known structure and scaling its cell"}, "ground_state": {"method": "r²SCAN", "program": "our DFT code", "energy_above_hull_meV_per_atom": 89, "magnetic_order": "ferromagnetic"}, "notes_on_the_results": {"notes": ["Within 1.5 eV of the Fermi level the density of states, per eV and atom and averaged over about 0.1 eV, is highest (1.06) at −0.75 eV. Within 1.5 eV of the Fermi level it is lowest (0.39) at +0.10 eV.", "The rest of the states lies in shells that aren't named, such as most elements' outer s, or in no orbital, as between the atoms. At the Fermi level it is so large that the named shells are a poor description. Most metals' empty p shells aren't projected on, so their neighbours' counts and shares take in part of that weight."]}, "run_times": {"this_property": ["Our DFT code, r²SCAN single point with density of states (12 atoms, 180 k-points, 1,152-point k-mesh for the density of states, spin-polarised): 60 s on 16 vCPUs (AMD EPYC)."]}}